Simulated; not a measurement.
{"formula": "C2H6MgO6", "space_group": "Pbca", "property": "Bader charges", "method": {"name": "r²SCAN+rVV10, with Bader's analysis of the density", "program": "our DFT code", "known_error": "In our tests on over 100 crystals, our DFT code's and VASP's mean charges of an element differed by 0.01 e in the median, and by about 0.3 e at most, in perchlorates, where our DFT code's match a calculation with all the electrons."}, "notes": ["Sites are numbered by element in the order of the structure's list, and are given only where an element's atoms differ by 0.05 e or more.", "A Bader charge is not an oxidation state: in a salt it's usually smaller, and in an alloy it also counts how the atoms share the space.", "Our own script averages the atoms' charges, and gives any maximum of the density on a bond between two like atoms of a non-metal or metalloid to those atoms.", "The remaining notes are on the crystal's structure and ground state.", "The gap in r²SCAN+rVV10 is typically 20 to 30% too narrow, by our tests."], "values": {"mean_charges_e": {"Mg": 1.78, "H": 0.46, "C": 1.7, "O": -1.32}, "charges_of_unlike_sites_e": {"H1": 0.1, "H2": 0.63, "H3": 0.64}, "mean_basin_volumes_Å3": {"Mg": 4.6, "H": 2.9, "C": 5.9, "O": 16.0}}, "structure": {"cell": {"a": 7.104, "b": 8.652, "c": 8.446}, "sites": [["Mg", "4a", 0, 0, 0], ["H", "8c", 0.0829, 0.1703, 0.314], ["H", "8c", 0.1409, 0.0054, 0.6218], ["H", "8c", 0.1506, 0.6179, 0.9834], ["C", "8c", 0.0206, 0.2414, 0.7358], ["O", "8c", 0.0191, 0.1032, 0.7826], ["O", "8c", 0.0429, 0.7167, 0.3963], ["O", "8c", 0.2158, 0.5297, 0.032]], "relaxed_in": "r²SCAN+rVV10", "starting_structure": "a calculated one from the Materials Project"}, "ground_state": {"method": "r²SCAN+rVV10", "program": "our DFT code", "energy_above_hull_meV_per_atom": 76, "magnetic_order": "none"}, "run_times": {"this_property": ["Our DFT code, r²SCAN+rVV10 single point with Bader charges (60 atoms, 72 k-points): 26 s on 16 vCPUs (AMD EPYC)."]}}